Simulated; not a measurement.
{"formula": "Y6Sn2ON", "space_group": "Fm-3m", "property": "plasma frequency and Fermi velocity", "method": {"name": "r²SCAN", "program": "The DFT code and BoltzTraP2 26.3.1", "known_error": "In our tests on 28 metals, its plasma frequencies missed the measured ones by 13% in the median and were mostly too high, most of all in the magnets Fe and FeSn, at 1.7 and 2.6 times the measured."}, "notes": ["BoltzTraP2 interpolated the bands from 104 irreducible k-points. The sums over the Fermi surface are at 300 K, without spin–orbit coupling. The plasma frequency is Drude's, unscreened. All electrons are taken to have one mean free path λ, which isn't calculated. Correlations that make electrons heavier are left out."], "values": {"plasma_frequency_eV": 3.73, "rms_fermi_velocity_1e5_m_per_s": 4.2, "resistivity_times_mean_free_path_1e-16_ohm_m2": 15.9}, "structure": {"cell": {"a": 9.547}, "sites": [["Y", "24e", 0.2521, 0, 0], ["Sn", "8c", 0.25, 0.25, 0.25], ["O", "4a", 0, 0, 0], ["N", "4b", 0.5, 0.5, 0.5]], "relaxed_in": "r²SCAN", "starting_structure": "a calculated one from the Alexandria database"}, "ground_state": {"method": "r²SCAN", "program": "dft", "energy_above_hull_meV_per_atom": 113, "magnetic_order": "none"}, "notes_on_the_results": {"notes": ["On their own k-mesh, these sums have 0.66 states per eV and atom at the Fermi level."]}, "run_times": {"this_property": ["r²SCAN single point with band energies, 2 runs (10 atoms, 6×6×6 k-mesh): 7 s (bands at 20 k-points) and 11 s (bands at 45 k-points) on 4 vCPUs (AMD EPYC).", "r²SCAN single point with band energies, 3 runs (10 atoms, 6×6×6 k-mesh): from 8 s (bands at 104 k-points) to 15 s (bands at 320 k-points) on 16 vCPUs (AMD EPYC), summing to 36 s.", "BoltzTraP2, band interpolation and Boltzmann transport, 3 runs (10 atoms, 8 bands): from 4 s (20 irreducible k-points) to 5 s (104 irreducible k-points) on 4 vCPUs, summing to 13 s.", "Together these used 12 vCPU-minutes."]}}